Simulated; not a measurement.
{"formula": "La4AcN5", "space_group": "Immm", "property": "relaxed structure and formation energy", "method": {"name": "r²SCAN", "program": "dft", "known_error": "On compounds other than oxides and halides in our tests, it missed measured formation enthalpies by 0.06 eV per atom and volumes by 1.6% on average."}, "notes": ["A learned potential took the relaxation's first steps, and DFT finished it. No distortion of lower symmetry was looked for, except any that an order of spins or orbitals brings, so the crystal may be unstable against one.", "The values with spin–orbit coupling rest on a further run, with no atom moved. All the others leave it out. The states at the Fermi level that it has with the coupling are averaged over about 0.1 eV.", "The hull is built from a list of measured and predicted phases of these elements, in the same method. Most of those were relaxed by a learned potential and then loosely by DFT, which in a few left the potential's cell as it was.", "A label such as La1 counts that element's sites, in the structure's order.", "The formation energy is relative to double hcp La, fcc Ac and N₂ molecules.", "Our list of phases has no other structure of this formula, so none was compared.", "Actinium has no stable isotope, so this crystal is radioactive."], "caution": "Some of these results are doubtful; see the notes after them.", "structure": {"cell": {"a": 3.781, "b": 5.353, "c": 18.934}, "sites": [["La", "4i", 0, 0, 0.2005], ["La", "4i", 0, 0, 0.3977], ["Ac", "2a", 0, 0, 0], ["N", "2d", 0.5, 0, 0.5], ["N", "4j", 0.5, 0, 0.1057], ["N", "4j", 0.5, 0, 0.3025]], "relaxed_in": "r²SCAN", "before_relaxation": {"source": "a calculated one from the Alexandria database", "space_group": "Immm", "cell": {"a": 3.787, "b": 5.339, "c": 18.967}, "sites": [["La", "4i", 0, 0, 0.2005], ["La", "4i", 0, 0, 0.3975], ["Ac", "2a", 0, 0, 0], ["N", "2d", 0.5, 0, 0.5], ["N", "4j", 0.5, 0, 0.1058], ["N", "4j", 0.5, 0, 0.3027]]}}, "values": {"formation_energy_eV_per_atom": -1.464, "energy_above_hull_meV_per_atom": 18, "cohesive_energy_eV_per_atom": 5.78, "band_gap_eV": 0.08, "gap_is_direct": true, "least_direct_gap_eV": 0.08, "density_g_per_cm3": 7.39, "volume_Å3_per_atom": 19.16, "magnetic_order": "none", "formation_energy_with_spin_orbit_eV_per_atom": -1.466, "band_gap_with_spin_orbit_eV": 0.0, "states_at_fermi_level_with_spin_orbit_per_eV_per_atom": 0.03, "dimensions_of_bonding": 3, "is_polar": false, "nearest_neighbours_Å": {"La–N": 2.61, "Ac–N": 2.68}, "neighbours": {"La1": "6 N (2 at 2.61, 2 at 2.68 and 2 at 2.70 Å), 11 La (1 at 3.73, 4 at 3.77 and 6 at 3.78 Å) and 1 Ac at 3.80 Å [LaN₆ octahedron]", "La2": "6 N (2 at 2.61, 2 at 2.68 and 2 at 2.71 Å), 8 La at 3.73 to 3.87 Å and 4 Ac at 3.81 Å [LaN₆ octahedron]", "Ac": "6 N (2 at 2.68 and 4 at 2.75 Å), 2 Ac at 3.78 Å and 10 La (2 at 3.80 and 8 at 3.81 Å) [AcN₆ octahedron, angles 87 to 93°]", "N1": "2 Ac at 2.68 Å and 4 La at 2.71 Å", "N2": "4 La (2 at 2.61 and 2 at 2.68 Å) and 2 Ac at 2.75 Å", "N3": "6 La (2 at 2.61, 2 at 2.68 and 2 at 2.70 Å)"}, "lowest_mixture_of_other_formulas": [{"formula": "LaN", "space_group": "I4mm", "share_of_atoms": 0.8, "formation_energy_eV_per_atom": -1.531, "structure_is_from": "our own calculations"}, {"formula": "AcN", "space_group": "P6_3mc", "share_of_atoms": 0.2, "formation_energy_eV_per_atom": -1.291, "structure_is_from": "the Materials Project"}], "energy_above_that_mixture_meV_per_atom": 18}, "notes_on_the_results": {"notes": ["With a gap as narrow as this crystal's, r²SCAN can put the wrong valley lowest, as it does in Ge.", "Through its 6 N, La1 shares edges with 11 La and 1 Ac, and corners with 4 La (La–N–La 178°) and 2 Ac. Through its 6 N, La2 shares edges with 8 La and 4 Ac, and corners with 6 La (La–N–La 177 to 180°). Through its 6 N, Ac shares edges with 10 La and 2 Ac, and corners with 4 La and 2 Ac (Ac–N–Ac 180°).", "The LaN in the mixture lies 12 meV per atom below a measured form, which is in space group Fm-3m (COD 1537959).", "The relaxed crystal is itself among the listed phases, one from Alexandria.", "No lower state came from starting with parallel spins.", "The band gap is direct, at the zone-boundary point k = (0, 0, 1). The conduction bands are as low at the zone-boundary point k = (0.5, 0, 0.5), to within 0.01 eV. Here k is in the reciprocal axes of the conventional cell.", "With spin–orbit coupling it has no gap, as the valence and conduction bands touch.", "In r²SCAN, a gap as narrow as this crystal's is often half the real one, or less."]}, "run_times": {"relaxation_and_ground_state": ["The learned potential PET-MAD, first guess at the structure, which DFT may not use (10 atoms): 11 s on 4 vCPUs (AMD EPYC).", "r²SCAN single point, 6 runs (10 atoms): from 24 s (160 k-points, light settings) to 99 s (160 k-points, spin-polarised, light settings) on 4 vCPUs (Intel Xeon), summing to 5.0 min.", "r²SCAN relaxation (10 atoms, 240 k-points, 8 steps): 50 s on 16 vCPUs (Intel Xeon).", "r²SCAN single point with band energies (10 atoms, 288 k-points, bands at 206 k-points): 16 s on 16 vCPUs (Intel Xeon).", "r²SCAN single point with band energies (10 atoms, 288 k-points, bands at 24 k-points): 46 s on 4 vCPUs (Intel Xeon).", "r²SCAN+SOC single point with band energies (10 atoms, 200 k-points, bands at 10 k-points): 50 s on 16 vCPUs (Intel Xeon).", "r²SCAN+SOC single point with density of states (10 atoms, 120 k-points, 960-point k-mesh for the density of states): 72 s on 16 vCPUs (AMD EPYC).", "Together these used 74 vCPU-minutes."]}}